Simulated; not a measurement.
{"formula": "In9Sn4S17", "space_group": "Pbam", "property": "band gap", "method": {"name": "HSE06, without phonons or spin–orbit coupling", "program": "dft", "known_error": "In our tests HSE06 closed several narrow gaps, of up to 0.3 eV, and an optical one of 0.75 eV. A zero can also be false where the real crystal has a lower symmetry."}, "notes": ["The calculation keeps the crystal's symmetry, so it could miss a gap that needs orbitals or charges to order, or atoms to pair."], "structure": {"cell": {"a": 15.417, "b": 22.801, "c": 3.827}, "sites": [["In", "2a", 0, 0, 0], ["In", "4g", 0.0478, 0.4239, 0], ["In", "4g", 0.1627, 0.2648, 0], ["In", "4h", 0.0585, 0.1409, 0.5], ["In", "4h", 0.2321, 0.8915, 0.5], ["Sn", "4h", 0.1087, 0.7096, 0.5], ["Sn", "4h", 0.2244, 0.5618, 0.5], ["S", "2d", 0, 0.5, 0.5], ["S", "4g", 0.0175, 0.2123, 0], ["S", "4g", 0.1115, 0.6263, 0], ["S", "4g", 0.1296, 0.0731, 0], ["S", "4g", 0.1949, 0.8199, 0], ["S", "4g", 0.2128, 0.4635, 0], ["S", "4h", 0.0685, 0.9338, 0.5], ["S", "4h", 0.1018, 0.3469, 0.5], ["S", "4h", 0.2162, 0.196, 0.5]], "relaxed_in": "r²SCAN", "starting_structure": "a calculated one from the Materials Project"}, "values": {"band_gap_eV": 0.0, "band_gap_with_spin_orbit_eV": null}, "ground_state": {"method": "r²SCAN", "program": "dft", "energy_above_hull_meV_per_atom": 40, "band_gap_eV": 0.0, "band_gap_with_spin_orbit_eV": 0.0, "magnetic_order": "none"}, "notes_on_the_results": {"notes": ["HSE06 with spin–orbit coupling wasn't run, since it would probably need more memory than a run is given here.", "The remaining notes are on the crystal's structure and ground state.", "The ground state's Fermi level lies about 0.5 eV above a gap of about 0.5 eV, with 2 electrons between them for every 60 atoms."]}, "run_times": {"this_property": ["HSE06 single point with band energies (60 atoms, 6 k-points, bands at 3 k-points): 1.7 min on 32 vCPUs (Intel Xeon)."]}}